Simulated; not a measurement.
{"formula": "Sc3Hf2Zr", "space_group": "P2_1/m", "property": "electric field gradients and quadrupole couplings", "method": {"name": "r²SCAN", "program": "dft", "known_error": "In our tests on 74 crystals, 83 quadrupole couplings of various elements lay typically 10% from the measured ones, and within 25% four times in five, though small ones can be far off."}, "notes": ["The gradients are for atoms at rest. Vzz is the tensor's principal value of largest size. A coupling is the size of eQVzz/h, for the isotope's tabulated quadrupole moment Q (Stone, IAEA, INDC(NDS)-0833, 2021). A site's number counts its element's sites in the structure's order.", "Spin–orbit coupling is left out, which can move the gradients at and beside Hf. In our tests it moved some heavy elements' by next to nothing, and Bi's in Bi₂Se₃ by over half."], "caution": "Some of these results are doubtful; see the notes after them.", "values": {"sites": {"Sc1": {"Vzz_1e21_V_per_m2": 2.94, "asymmetry": 0.95, "Vzz_axis": "along b", "isotope": "45Sc", "quadrupole_coupling_size_MHz": 15.6, "highest_NQR_line_MHz": 3.02}, "Sc2": {"Vzz_1e21_V_per_m2": 2.83, "asymmetry": 0.92, "Vzz_axis": "along b", "isotope": "45Sc", "quadrupole_coupling_size_MHz": 15.1, "highest_NQR_line_MHz": 2.94}, "Sc3": {"Vzz_1e21_V_per_m2": -2.83, "asymmetry": 0.94, "Vzz_axis": "at 54° to its shortest bond (to Hf)", "isotope": "45Sc", "quadrupole_coupling_size_MHz": 15.1, "highest_NQR_line_MHz": 2.92}, "Hf1": {"Vzz_1e21_V_per_m2": 11.0, "asymmetry": 0.93, "isotope": "177Hf", "quadrupole_coupling_size_MHz": 892, "highest_NQR_line_MHz": 173}, "Hf2": {"Vzz_1e21_V_per_m2": 10.9, "asymmetry": 0.97, "isotope": "177Hf", "quadrupole_coupling_size_MHz": 885, "highest_NQR_line_MHz": 170}, "Zr": {"Vzz_1e21_V_per_m2": 5.23, "asymmetry": 0.85, "isotope": "91Zr", "quadrupole_coupling_size_MHz": 22.2, "highest_NQR_line_MHz": 6.03}}}, "structure": {"cell": {"a": 6.587, "b": 5.054, "c": 8.656, "beta": 102.1}, "sites": [["Sc", "2e", 0.0214, 0.25, 0.115], ["Sc", "2e", 0.3554, 0.25, 0.4458], ["Sc", "2e", 0.6876, 0.25, 0.7818], ["Hf", "2e", 0.5283, 0.25, 0.1087], ["Hf", "2e", 0.8638, 0.25, 0.4448], ["Zr", "2e", 0.198, 0.25, 0.7758]], "relaxed_in": "r²SCAN", "starting_structure": "a calculated one from the Alexandria database"}, "ground_state": {"method": "r²SCAN", "program": "dft", "energy_above_hull_meV_per_atom": 26, "magnetic_order": "none"}, "notes_on_the_results": {"notes": ["At Hf1, Hf2 and Zr, a coarser mesh of k-points may change the gradient by up to a quarter, or by 0.04 × 10²¹ V/m² where it is small.", "Where the asymmetry is near 1, Vzz's sign and axis say little."]}, "run_times": {"this_property": ["r²SCAN single point with electric field gradients, 2 runs (12 atoms): 20 s (320 k-points) and 28 s (672 k-points) on 16 vCPUs (AMD EPYC)."]}}